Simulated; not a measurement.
{"formula": "BaZrSe2S", "space_group": "P4/mmm", "property": "electric field gradients and quadrupole couplings", "method": {"name": "r²SCAN+rVV10", "program": "dft", "known_error": "In our tests on 74 crystals, 83 quadrupole couplings of various elements lay typically 10% from the measured ones, and within 25% four times in five, though small ones can be far off."}, "notes": ["The gradients are for atoms at rest. Vzz is the tensor's principal value of largest size. A coupling is the size of eQVzz/h, for the isotope's tabulated quadrupole moment Q (Stone, IAEA, INDC(NDS)-0833, 2021)."], "caution": "The crystal's structure or ground state is in some doubt; see the notes after the results.", "values": {"sites": {"Ba": {"Vzz_1e21_V_per_m2": -0.48, "asymmetry": 0.0, "isotope": "137Ba", "quadrupole_coupling_size_MHz": 2.72, "highest_NQR_line_MHz": 1.36}, "Zr": {"Vzz_1e21_V_per_m2": -5.92, "asymmetry": 0.0, "isotope": "91Zr", "quadrupole_coupling_size_MHz": 25.2, "highest_NQR_line_MHz": 7.55}, "Se": {"Vzz_1e21_V_per_m2": -3.16, "asymmetry": 0.66}, "S": {"Vzz_1e21_V_per_m2": -0.37, "asymmetry": 0.0, "Vzz_axis": "along c (towards a neighbouring Zr)", "isotope": "33S", "quadrupole_coupling_size_MHz": 0.62, "highest_NQR_line_MHz": 0.31}}}, "structure": {"cell": {"a": 5.265, "c": 4.97}, "sites": [["Ba", "1a", 0, 0, 0], ["Zr", "1d", 0.5, 0.5, 0.5], ["Se", "2e", 0, 0.5, 0.5], ["S", "1c", 0.5, 0.5, 0]], "relaxed_in": "r²SCAN+rVV10", "starting_structure": "a calculated one from the Alexandria database"}, "ground_state": {"method": "r²SCAN+rVV10", "program": "dft", "energy_above_hull_meV_per_atom": 75, "magnetic_order": "none"}, "notes_on_the_results": {"notes": ["By Löwdin's projections, S's p orbital along the axis of Vzz holds 1.54 electrons, and the two across it 1.61 each on average. These counts move charge from anions to cations, so they compare only between sites with like neighbours, and to about 0.03 electron. In our tests an imbalance of under 0.2 electron followed the gradient poorly.", "The remaining notes are on the crystal's structure and ground state.", "In r²SCAN+rVV10, a gap as narrow as this crystal's is often half the real one, or less."]}, "run_times": {"this_property": ["r²SCAN+rVV10 single point with electric field gradients (5 atoms, 250 k-points): 8 s on 4 vCPUs (AMD EPYC).", "r²SCAN+rVV10 single point (5 atoms, 250 k-points): 10 s on 4 vCPUs (AMD EPYC).", "Together these used 72 vCPU-seconds."]}}